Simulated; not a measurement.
{"what": "The least recoil energy that knocks O off a surface, as in sputtering and in the ion step of plasma atomic layer etching", "surface": "hydroxylated anatase TiO₂(001), with 4.7 terminal OH per nm²", "kick": "It's given to the O atom, along the outward normal.", "series": "Other records change the material, its ending, the modifier, its coverage, the kicked atoms or the angle.", "method": "Born–Oppenheimer molecular dynamics in plane-wave PAW DFT, with r²SCAN in VASP, a cutoff of 400 eV and no dipole correction. It has Γ alone, Gaussian smearing of 0.08 eV, whose free energy it follows, and the PAW files H, O and Ti_pv.", "search": "The kicked atoms are given one common velocity, and the rest start still, at 0 K. Velocity Verlet moves them on VASP's forces, with no thermostat and a time step that keeps each move under about 0.1 Å. As bonds stretch, the electrons are solved again from spin-polarised starts, and a lower state is taken. A trial near the threshold then goes back to about where that state became the lower. The energy that it still gains is added to the outward motion of the kicked atoms and their ligands. A trial ends once the leading atom has turned back, or has come clear, with whatever it carries, by 2.5 Å more than the covalent radii's sum and at least 4 Å, or by 0.8 Å less once it's over the whole slab and pulled by under 0.2 eV/Å. One that does neither in 1.6 ps or 700 steps, or that nears the slab's next image, counts as not leaving. One that is clear counts as leaving if it has energy to spare. That is its kinetic energy along the normal, less the binding that remains and the numerical drift of the total energy, of which a hot molecule, or one with atoms that weren't kicked, is charged only its rise's share. The binding comes from the slab and the fragment calculated apart, each neutral and as it stands. Kicks are tried until one that takes it off and one that doesn't lie within 6%. That assumes that a stronger kick never does less, which can fail where the atom runs into others or can take them with it. Where that seemed likely, a weaker kick was tried too.", "limits": "This is one site and one direction, and counts only the first flight. What leaves is taken to be neutral, and the electrons stay in their lowest state that was found. Their total spin is free to change, which a real flight may be too quick for, and would then cost more. There are no vibrations, which would spread the threshold, and no spin–orbit coupling, which would lower it for a heavy open-shell atom. It isn't the ion energy at which sputtering begins, since an ion passes on only part of its energy, and that has to be turned outwards.", "check_against_measurements": "Three thresholds in r²SCAN were checked against electron-beam damage. A threshold's largest part is the energy to free an atom, which was checked by 24 elements' cohesive energies, without zero-point or spin–orbit terms. In r²SCAN those are a mean of 0.36 eV (6%) off, and the differences between elements 0.51 eV (25%), of which 94% have the right sign. The three thresholds meet the marks that were set beforehand, and those differences miss theirs, of 20%. Neither check has a surface of this sort, so it's unchecked.", "slab": "Ti₃₆H₁₂O₇₈, over 128 Å². The slab was cut from the bulk crystal, with 4 trilayers, of which the lowest 2 are held. Split water has opened every third row of its Ti–O–Ti bridges, at places that were sought with the learned potential PET-MAD and ranked in r²SCAN+rVV10. Its back has the same ending, which is held too. The spacing of the opened rows is this cell's, and the slab leaves out the real clean face's reconstruction. One OH in six gives no hydrogen bond. Its lattice is r²SCAN+rVV10's, from our DFT code. Its free atoms were relaxed in r²SCAN in VASP, to a largest force of 0.04 eV/Å.", "threshold_in_r²SCAN": {"eV": 10.1, "between_eV": [9.858, 10.4], "found": "where the spare energy vanishes, by interpolation", "the_O_leaves_just_above_it_as": "O", "ratio_to_the_frozen_removal_energy": 1.14}, "the_kicked_atoms": {"about": "In r²SCAN, before the kick. Bonds are judged by distance, up to 1.25 times the covalent radii's sum, but none is counted between a compound's cations, and only one for an H on a non-metal. Bader's charges scatter by about 0.1 e between like atoms.", "kicked_mass_Da": 16.0, "depth_of_the_O_under_the_highest_atom_Å": 1.62, "bonds_to_the_rest_Å": {"O–Ti": [1.81, 1.82]}, "Bader_charges_e": {"the_kicked_O": -1.05, "mean_of_the_atoms_that_hold_it": {"Ti": 2.23}}, "the_slab's_gap_on_these_k_points_eV": 2.8}, "frozen_removal_energy": {"about": "The energy to take the kicked atoms far away with every atom frozen, theirs and the slab's, as single points on the r²SCAN structure. The slab and the free atoms are each neutral, and each the lowest that a few starting spins led to. The other methods start from r²SCAN's electronic states, and only rVV10 has long-range dispersion. Nothing relaxes, so it's more than a desorption energy.", "eV": {"r²SCAN": 8.83, "r²SCAN+rVV10": 8.91, "PBEsol": 9.25, "RPBE": 8.31, "HSE06": 8.34}, "the_methods": "agree that it costs energy", "spread_eV": 0.94, "spread_%_of_r²SCAN's": 10.7, "moments_in_r²SCAN_μB": {"free O": 2, "the slab that is left": 0.08}}, "trials_in_r²SCAN": [{"kick_eV": 9.858, "outcome": "O comes clear, but would fall back", "after_fs": 109, "steps_calculated": 86, "highest_rise_Å": 3.28, "kinetic_energy_along_the_normal_eV": 0.02, "spare_eV": -0.3, "drift_of_the_total_energy_%_of_the_kick": 0.4}, {"kick_eV": 10.4, "outcome": "O leaves", "after_fs": 67, "steps_calculated": 59, "highest_rise_Å": 3.42, "kinetic_energy_along_the_normal_eV": 0.59, "binding_that_remains_eV": 0.24, "spare_eV": 0.35, "gained_by_changes_of_spin_state_eV": 0.02, "drift_of_the_total_energy_%_of_the_kick": 0.0}, {"kick_eV": 12.66, "outcome": "O leaves", "after_fs": 46, "steps_calculated": 61, "highest_rise_Å": 3.66, "kinetic_energy_along_the_normal_eV": 3.19, "binding_that_remains_eV": 0.19, "spare_eV": 2.94, "drift_of_the_total_energy_%_of_the_kick": 0.5}], "the_slowest_flight_that_left": {"about": "In r²SCAN, after the kick of 10.4 eV. The rise, the kinetic energy and the pull are along the normal, for the centre of mass of the kicked atoms with any ligands that hung on them, less any that have broken away. Their moment is that within the PAW spheres, which hold only part of it.", "columns": ["fs", "rise_Å", "kinetic_energy_eV", "the_cell's_potential_energy_eV", "pull_back_eV_per_Å", "moment_μB"], "rows": [[4.92, 0.54, 8.93, 1.48, 5.08, 0.0], [10.56, 1.07, 5.79, 4.44, 6.2, 0.0], [16.55, 1.51, 3.39, 6.58, 3.94, 0.74], [25.43, 2.0, 2.01, 7.92, 2.2, 0.92], [37.43, 2.51, 1.13, 8.75, 1.23, 1.23], [52.43, 3.0, 0.73, 9.11, 0.53, 1.32]], "hardest_pull_eV_per_Å": 6.21, "at_a_rise_of_Å": 0.89, "as_O_comes_clear": {"angle_from_the_normal_deg": 11, "kinetic_energy_of_its_sideways_motion_eV": 0.02, "kinetic_energy_of_the_slab_eV": 0.58, "largest_move_of_an_atom_of_the_slab_Å": 0.44}}, "least_energy_of_a_particle_that_could_give_the_kick": {"about": "By the kinematics of one elastic head-on collision, from the r²SCAN threshold. They hold only for one direct hit from behind the atom, as by an electron that has crossed a thin foil, and aren't thresholds for a plasma's ions.", "an_ion_eV": {"He": 15.8, "Ne": 10.2, "Ar": 12.4, "Kr": 18.8, "Xe": 26.1}, "an_electron_keV": 69.1}, "tests_of_the_method": {"The frozen removal energy in r²SCAN on a shifted 2×2 mesh": {"eV": 8.84, "difference_eV": 0.01, "difference_%": 0.1}}, "structure": {"about": "In Å, with atoms counted from 0.", "cell": [[11.325, 0.0, 0.0], [0.0, 11.325, 0.0], [0.0, 0.0, 25.8]], "symbols": ["H", "H", "H", "O", "H", "H", "H", "O", "O", "O", "O", "O", "O", "O", "O", "O", "O", "O", "Ti", "Ti", "Ti", "Ti", "Ti", "Ti", "Ti", "Ti", "Ti", "O", "O", "O", "O", "O", "O", "O", "O", "O", "O", "O", "O", "O", "O", "O", "O", "O", "O", "Ti", "Ti", "Ti", "Ti", "Ti", "Ti", "Ti", "Ti", "Ti", "O", "O", "O", "O", "O", "O", "O", "O", "O", "O", "O", "O", "O", "O", "O", "O", "O", "O", "Ti", "Ti", "Ti", "Ti", "Ti", "Ti", "Ti", "Ti", "Ti", "O", "O", "O", "O", "O", "O", "O", "O", "O", "O", "O", "O", "O", "O", "O", "O", "O", "O", "Ti", "Ti", "Ti", "Ti", "Ti", "Ti", "Ti", "Ti", "Ti", "O", "O", "O", "O", "O", "O", "O", "O", "O", "O", "O", "H", "H", "H", "O", "H", "H", "H"], "positions": [[8.209, 0.358, 2.0], [1.219, 0.565, 2.51], [5.074, 3.08, 2.616], [7.602, 0.597, 2.709], [11.316, 2.146, 2.725], [7.426, 2.144, 2.76], [3.692, 1.567, 2.768], [11.254, 3.138, 2.788], [0.296, 0.587, 2.818], [3.492, 0.589, 2.821], [7.269, 3.125, 2.881], [4.137, 3.077, 2.883], [3.805, 9.166, 3.598], [7.56, 5.909, 3.598], [0.017, 5.879, 3.621], [11.28, 9.149, 3.622], [3.733, 5.895, 3.627], [7.571, 9.197, 3.658], [11.31, 4.165, 4.206], [3.755, 10.856, 4.22], [7.536, 10.867, 4.233], [7.527, 4.213, 4.252], [11.322, 10.812, 4.269], [3.772, 4.221, 4.28], [3.772, 7.538, 4.405], [-0.001, 7.499, 4.414], [7.549, 7.511, 4.417], [5.666, 11.151, 4.643], [9.453, 11.131, 4.65], [1.91, 3.917, 4.657], [9.411, 4.004, 4.693], [1.871, 10.9, 4.752], [5.663, 7.532, 4.775], [5.644, 4.198, 4.778], [1.884, 7.566, 4.78], [9.434, 7.519, 4.785], [11.323, 3.737, 6.187], [7.551, 11.246, 6.197], [3.781, 11.277, 6.204], [7.541, 3.722, 6.218], [3.765, 3.738, 6.233], [11.315, 11.25, 6.237], [3.774, 7.502, 6.328], [7.546, 7.479, 6.333], [11.324, 7.494, 6.337], [9.431, 3.734, 6.633], [1.874, 3.714, 6.639], [5.655, 11.305, 6.639], [9.438, 11.298, 6.65], [1.89, 11.271, 6.658], [5.659, 3.75, 6.664], [1.887, 7.501, 6.727], [5.658, 7.518, 6.728], [9.437, 7.51, 6.728], [1.876, 1.839, 7.058], [5.665, 1.846, 7.06], [9.434, 1.844, 7.06], [5.66, 9.404, 7.093], [1.883, 5.615, 7.093], [9.427, 9.398, 7.096], [9.435, 5.617, 7.103], [1.894, 9.389, 7.119], [5.657, 5.632, 7.125], [1.883, 7.514, 8.683], [5.653, 11.287, 8.622], [9.434, 7.507, 8.701], [9.456, 11.294, 8.656], [5.66, 7.516, 8.719], [1.872, 11.294, 8.674], [9.444, 3.725, 8.702], [1.863, 3.723, 8.696], [5.666, 3.72, 8.712], [9.432, 9.413, 9.049], [1.888, 9.416, 9.06], [5.659, 9.41, 9.052], [1.877, 5.621, 9.115], [5.656, 1.825, 9.106], [9.437, 1.861, 9.117], [1.887, 1.861, 9.127], [5.666, 5.59, 9.148], [9.429, 5.606, 9.146], [7.548, 9.405, 9.451], [11.324, 9.366, 9.459], [3.771, 9.413, 9.465], [7.557, 1.802, 9.532], [3.775, 5.63, 9.556], [11.323, 5.615, 9.568], [3.763, 1.823, 9.562], [11.32, 1.801, 9.577], [7.541, 5.632, 9.603], [9.435, 9.419, 11.009], [5.663, 9.497, 11.011], [1.895, 6.059, 11.023], [1.883, 9.438, 11.027], [5.674, 1.435, 11.018], [9.452, 5.868, 11.103], [5.631, 5.75, 11.158], [9.419, 1.71, 11.126], [1.882, 1.734, 11.137], [11.321, 9.398, 11.388], [7.548, 9.402, 11.391], [3.775, 9.44, 11.401], [3.769, 6.098, 11.518], [7.548, 1.388, 11.515], [0.009, 6.089, 11.549], [0.007, 1.442, 11.555], [3.792, 1.425, 11.562], [7.555, 6.048, 11.604], [11.298, 11.096, 12.139], [3.834, 7.783, 12.163], [7.611, 11.053, 12.192], [7.505, 7.772, 12.181], [11.31, 7.792, 12.211], [3.734, 11.066, 12.226], [3.395, 4.966, 12.936], [0.26, 4.994, 12.921], [4.081, 2.515, 12.939], [7.207, 2.508, 12.945], [7.649, 5.036, 13.042], [3.852, 3.494, 13.014], [0.096, 4.011, 13.057], [7.563, 4.041, 13.093], [11.253, 2.482, 13.098], [2.454, 4.968, 13.2], [6.268, 2.5, 13.225], [10.715, 2.2, 13.85]], "held_atoms": [0, 1, 2, 3, 4, 5, 6, 7, 8, 9, 10, 11, 12, 13, 14, 15, 16, 17, 18, 19, 20, 21, 22, 23, 24, 25, 26, 27, 28, 29, 30, 31, 32, 33, 34, 35, 36, 37, 38, 39, 40, 41, 42, 43, 44, 45, 46, 47, 48, 49, 50, 51, 52, 53, 54, 55, 56, 57, 58, 59, 60, 61, 62], "kicked_atoms": [113], "direction_of_the_kick": [0, 0, 1], "moves_of_over_0.2_Å_by_the_end_of_the_trial_at_10.4_eV": {"O 83": [0.0, 0.05, 0.26], "O 91": [-0.04, 0.25, 0.2], "O 93": [0.06, 0.35, 0.26], "O 94": [-0.06, -0.23, 0.1], "O 98": [0.05, -0.3, 0.15], "Ti 101": [0.01, 0.02, 0.22], "O 113": [0.01, -0.23, 3.42], "H 125": [0.41, -0.13, 0.12]}}, "run_times": ["r²SCAN relaxation in VASP (126 atoms): 1,263 s on 32 vCPUs (AMD EPYC).", "single point in VASP (r²SCAN), 7 runs (125 to 126 atoms): 132 to 1,879 s each on 32 vCPUs (AMD EPYC, Intel Xeon).", "single points of a free atom or molecule in VASP, in several spin states (r²SCAN) (1 atoms): 37 s on 16 vCPUs (AMD EPYC).", "a leg of a r²SCAN trajectory in VASP, 14 runs (126 atoms): 1,336 to 5,677 s each on 32 vCPUs (AMD EPYC, Intel Xeon).", "single points in VASP (r²SCAN, r²SCAN+rVV10, PBEsol, RPBE), 2 runs (125 to 126 atoms): 226 to 1,039 s each on 32 vCPUs (AMD EPYC).", "single points of a free atom or molecule in VASP, in several spin states (r²SCAN, r²SCAN+rVV10, PBEsol, RPBE) (1 atoms): 45 s on 16 vCPUs (AMD EPYC).", "r²SCAN single point in VASP, with Bader's charges by critic2 (126 atoms): 135 s on 32 vCPUs (AMD EPYC).", "single points in VASP (r²SCAN, HSE06), 2 runs (125 to 126 atoms): 1,075 to 4,910 s each on 32 vCPUs (AMD EPYC, Intel Xeon).", "single points of a free atom or molecule in VASP, in several spin states (r²SCAN, HSE06) (1 atoms): 55 s on 16 vCPUs (AMD EPYC)."]}